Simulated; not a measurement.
{"formula": "C18H16", "space_group": "P2_1/c", "property": "spin–orbit splittings at the band edges", "method": {"name": "r²SCAN with spin–orbit coupling", "program": "dft", "known_error": "In our tests on 11 semiconductors with no atom heavier than tellurium, r²SCAN's split-off energies were typically 5% under the measured ones (in Carrier and Wei, arXiv:cond-mat/0403409), while its gaps are usually too narrow, and its spin splittings have had only one test against measurement (Sakano et al., arXiv:1205.3005)."}, "notes": ["The bands, and so the gap, were made self-consistent with spin–orbit coupling, with no atom moved.", "The crystal has an inversion, which with time reversal keeps every level twofold, so no band's spins are split.", "Coordinates of k are in the reciprocal axes of the conventional cell.", "The remaining notes are on the crystal's structure and ground state.", "In a crystal of molecules, the gap in r²SCAN+rVV10 was typically 35 to 45% narrower than by G₀W₀ in our tests."], "values": {"r²SCAN_gap_without_the_coupling_eV": 3.41, "r²SCAN_gap_with_the_coupling_eV": 3.41, "valence_top_at": "zone-boundary point k = (0, 0.5, 0)", "conduction_bottom_at": "Γ", "valence_spin_splitting_meV": 0, "valence_spin_splitting_coefficient_α_eV_Å": 0, "conduction_spin_splitting_meV": 0, "conduction_spin_splitting_coefficient_α_eV_Å": 0}, "structure": {"cell": {"a": 7.382, "b": 4.788, "c": 16.6, "beta": 95.44}, "sites": [["C", "4e", 0.0454, 0.2172, 0.0854], ["C", "4e", 0.0445, 0.5817, 0.9761], ["C", "4e", 0.107, 0.1295, 0.8208], ["C", "4e", 0.1116, 0.5791, 0.3792], ["C", "4e", 0.2493, 0.5944, 0.9756], ["C", "4e", 0.2701, 0.2309, 0.7967], ["C", "4e", 0.2776, 0.6851, 0.4135], ["C", "4e", 0.436, 0.1249, 0.8306], ["C", "4e", 0.4404, 0.5844, 0.3891], ["H", "4e", -0.0214, 0.2154, 0.7945], ["H", "4e", 0.1356, 0.1744, 0.6318], ["H", "4e", 0.1308, 0.064, 0.0574], ["H", "4e", 0.2689, 0.103, 0.2524], ["H", "4e", 0.3059, 0.1074, 0.4591], ["H", "4e", 0.3182, 0.6475, 0.0353], ["H", "4e", 0.4307, 0.1666, 0.0843], ["H", "4e", 0.4386, 0.7099, 0.6884]], "relaxed_in": "r²SCAN+rVV10", "starting_structure": "a measured one from the Crystallography Open Database"}, "ground_state": {"method": "r²SCAN+rVV10", "program": "dft", "energy_above_hull_meV_per_atom": 141, "magnetic_order": "none"}, "notes_on_the_results": {"notes": ["Without the coupling, neither edge is a threefold level that lies clear of the other bands, so no split-off energy is given.", "The remaining notes are on the crystal's structure and ground state.", "Its volume ends 7% smaller than in the measured structure from which it began. The calculation leaves out thermal and zero-point expansion."]}, "run_times": {"this_property": ["r²SCAN single point, 2 runs (68 atoms): 4 s (18 k-points) and 7 s (70 k-points) on 16 vCPUs (AMD EPYC).", "r²SCAN single point with band energies, 2 runs (68 atoms, 18 k-points): 6 s (bands at 21 k-points) and 9 s (bands at 51 k-points) on 16 vCPUs (AMD EPYC).", "r²SCAN+SOC single point with band energies (68 atoms, 18 k-points, with a search for the band edges over many further k-points): 14 s on 16 vCPUs (AMD EPYC).", "Together these used 11 vCPU-minutes."]}}